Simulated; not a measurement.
{"formula": "LaFe4Sb12", "space_group": "Im-3", "property": "relaxed structure and ground state", "method": {"name": "r²SCAN+D4", "program": "dft", "in_general": "The crystal is relaxed with density functional theory in a plane-wave PAW code, using r²SCAN+D4, with spin. That is r²SCAN, a meta-GGA functional, with the D4 correction for dispersion forces. DFT starts from a learned potential's guess (PET-MAD or PET-OMat) where that lies near the starting structure, and from the starting structure too where the guess goes far. A few collinear magnetic orders are tried wherever a moment survives, and the relaxation keeps the starting symmetry unless such an order lowers it. All this is at 0 K, for perfectly ordered crystals, without zero-point energy, spin–orbit coupling or a Hubbard U. D4 adds an attraction between pairs of atoms, whose strength goes by their elements, their numbers of neighbours and their estimated charges, and a term for triples. For many elements the pairs' strength can change abruptly with the number of neighbours, which put steps of up to 40 meV per atom in the energies of their measured crystals as we scaled the cells. Such steps turned up with Be, Na, Mg, K, Ca, Cr, Mn, Fe, Co, Ni, Rb, Sr, Tc, Ru, Pd, In, Sn, Cs, Ba, Eu, Re, Os, Tl and Pb, though seldom with some of them. Smaller ones, of up to about 7 meV per atom, also turned up with some of the other elements, most often Mo and W.", "caveats": ["In our tests, without D4, r²SCAN made most magnetic metals' net moments too large, a few by over half. A weak moment can be several times too large, and even a large one may not be real.", "r²SCAN puts the magnetic metals Cr, Fe and Co too low in energy beside many of their compounds, so one that has been made can seem unstable, most of all where that element is among its competing phases. In our tests, the formation energies of CoSb, Co₂P, Zr₂Co, HfCo₂, FeGe, FeSi and Cr₃Si lay about 0.1 to 0.2 eV per atom above measured ones, but those of Pt's alloys with Cr or Fe (CrPt₃, FePt, FePt₃ and Fe₃Pt) lay about as far below."]}, "notes": ["r²SCAN puts the magnetic metals Cr, Fe and Co too low in energy beside many of their compounds, so one that has been made can seem unstable, most of all where that element is among its competing phases. In our tests, the formation energies of CoSb, Co₂P, Zr₂Co, HfCo₂, FeGe, FeSi and Cr₃Si lay about 0.1 to 0.2 eV per atom above measured ones, but those of Pt's alloys with Cr or Fe (CrPt₃, FePt, FePt₃ and Fe₃Pt) lay about as far below.", "In our tests, without D4, r²SCAN made most magnetic metals' net moments too large, a few by over half. A weak moment can be several times too large, and even a large one may not be real.", "The dispersion term of r²SCAN+D4 can change abruptly with an atom's number of neighbours. As we scaled measured crystals' cells, this put steps of up to 39 meV per atom in the energies of some with Fe. We didn't check this crystal or its elements' references for such a step. One could make its cell and energy wrong."], "structure": {"cell": {"a": 9.131}, "sites": [["La", "2a", 0, 0, 0], ["Fe", "8c", 0.25, 0.25, 0.25], ["Sb", "24g", 0, 0.1616, 0.3364]], "relaxed_in": "r²SCAN+D4", "starting_structure": "a calculated one from the Materials Project", "before_relaxation": {"space_group": "Im-3", "cell": {"a": 9.139}, "sites": [["La", "2a", 0, 0, 0], ["Fe", "8c", 0.25, 0.25, 0.25], ["Sb", "24g", 0, 0.1626, 0.3357]]}}, "values": {"volume_Å3_per_atom": 22.39, "density_g_per_cm3": 7.96, "formation_energy_eV_per_atom": -0.16, "band_gap_eV": 0.0, "magnetic_order": "antiferromagnetic", "net_spin_moment_μB_per_formula_unit": 0.0, "largest_atomic_spin_moment_μB": 1.04}, "notes_on_the_results": {"notes": ["Relaxed LaFe₄Sb₁₂: space group Im-3, 17 atoms in the primitive cell, 22.39 Å³ per atom, 7.96 g/cm³", "Neighbours: La has 12 Sb at 3.41 Å [distorted icosahedron]. Fe has 6 Sb at 2.55 Å [octahedron, angles 85 to 95°]. Sb has 2 Fe at 2.55 Å (127° apart), 2 Sb at 2.95 and 2.99 Å and 1 La at 3.41 Å. The shortest La–Fe distance is 3.95 Å.", "Formation energy: −0.160 eV per atom, from double hcp La (space group P6_3/mmc), ferromagnetic bcc Fe (space group Im-3m) and rhombohedral Sb (space group R-3m).", "Magnetism: antiferromagnetic, with no net moment. Spins are opposed in all of the Fe–Fe pairs at 4.57 Å and in none at 6.46 Å. The spins form alternating (111) layers, 2.6 Å apart. The moments within atomic spheres, whose radii are about 0.4 of each atom's shortest bond and so grow with it, are Fe ±1.04 μB.", "This is the lowest state found from 11 collinear starts. On the structure relaxed from parallel spins, rougher runs with fewer k-points give the states these energies in meV per Fe, by the share of Fe–Fe pairs that are opposed: this order (all at 4.55 Å), −8.0; half at 4.55 Å (0.5 to 0.8 μB on Fe), −3.4; 1/3 at 4.55 Å (0.8 μB on Fe), −3.1; parallel (0.5 μB on Fe), 0. With each relaxed and with the full k-points, this state lies 10.8 meV per Fe below parallel spins. The list leaves out further states, from +6.4 up.", "Band gap (r²SCAN+D4): none, so it is a metal. The density of states at the Fermi level, averaged over about 0.1 eV, is 0.24 per eV per atom."]}, "run_times": {"this_calculation": ["r²SCAN+D4 single point, 6 runs (17 atoms): from 9 s (3×3×3 k-mesh, spin-polarised) to 18 s (108 k-points, spin-polarised, light settings) on 4 vCPUs (AMD EPYC), summing to 79 s.", "r²SCAN+D4 single point, 12 runs (spin-polarised): from 9 s (34 atoms, 54 k-points, light settings) to 28 s (34 atoms, 128 k-points) on 16 vCPUs (AMD EPYC), summing to 3.3 min.", "r²SCAN+D4 relaxation, 5 runs (spin-polarised): from 14 s (17 atoms, 5×5×5 k-mesh, 4 steps) to 60 s (34 atoms, 54 k-points, 6 steps) on 16 vCPUs, summing to 2.4 min.", "r²SCAN+D4 single point (17 atoms, 5×5×5 k-mesh, spin-polarised, light settings): 31 s on 16 vCPUs (AMD EPYC).", "r²SCAN+D4 single point with band energies (34 atoms, 128 k-points, bands at 32 k-points, spin-polarised): 61 s on 16 vCPUs (AMD EPYC).", "Together these used 2.0 vCPU-hours."]}}